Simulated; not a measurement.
{"formula": "CrNi6Pt2", "space_group": "C2/m", "property": "magnetic ground state among collinear orders", "method": {"name": "r²SCAN", "program": "dft", "known_error": "On metals of V to Ni other than oxides and halides in our tests, it told rightly whether a magnet has a net moment or is an antiferromagnet in 82 of 96, made strong magnets' net moments 14% too large on average, and gave moments to 13 of 22 that have no magnetic order. Its competing phases and elements may have used any of our builds. Put on one zero, their energies agreed within 0.13 meV per atom in nine of ten, but about one magnetic run in fifty ended in another state."}, "notes": ["The moments are spins alone, and a site's is that within a sphere whose radius is about 0.4 of its atom's shortest bond.", "A label such as Ni1 counts that element's sites, in the structure's order.", "The values with spin–orbit coupling rest on a further run, with no atom moved and the spins started along c. All the others leave it out.", "Moments that are too large can reverse the polarisation's sign, as they do in iron.", "r²SCAN puts the magnetic metals Cr, Fe and Co too low in energy beside many of their compounds, so one that has been made can seem unstable, most of all where that element is among its competing phases.", "In our tests r²SCAN made most magnetic metals' net moments too large, a few by over half. A weak moment can be several times too large, and even a large one may not be real."], "caution": "Some of these results are doubtful; see the notes after them.", "values": {"magnetic_order": "ferromagnetic", "kind_of_order_is_decided_in_this_method": true, "net_moment_μB_per_formula_unit": 7.58, "magnetisation_T": 0.82, "site_moments_μB": {"Cr": 2.65, "Ni1": 0.77, "Ni2": 0.75, "Ni3": 0.87, "Pt": 0.21}, "spin_polarisation_at_fermi_level_percent": -29, "with_spin_orbit": {"sizes_of_spin_moments_μB": {"Cr": 2.64, "Ni": {"from": 0.74, "to": 0.86}, "Pt": 0.2}, "net_spin_moment_μB_per_formula_unit": 7.47}, "without_it_on_the_same_k_points": {"sizes_of_spin_moments_μB": {"Cr": 2.66, "Ni": {"from": 0.75, "to": 0.87}, "Pt": 0.21}, "net_spin_moment_μB_per_formula_unit": 7.58}, "list_of_orders": [{"order": "parallel spins", "energy_meV_per_magnetic_atom": 0}, {"order": "parallel spins on Cr with Ni1, Ni2 and Ni3 opposed", "energy_meV_per_magnetic_atom": 6.1}, {"order": "spins opposed in none of the Cr–Cr pairs at 3.59 Å, none at 5.75 Å and half at 5.80 Å", "energy_meV_per_magnetic_atom": 15.9}, {"order": "spins opposed in half of the Cr–Cr pairs at 3.59 Å, 1/4 at 5.75 Å and none at 5.80 Å", "energy_meV_per_magnetic_atom": 24}, {"order": "spins opposed in all of the Cr–Cr pairs at 3.59 Å, half at 5.75 Å and none at 5.80 Å", "energy_meV_per_magnetic_atom": 39}]}, "structure": {"cell": {"a": 10.931, "b": 3.593, "c": 5.804, "beta": 108.52}, "sites": [["Cr", "2a", 0, 0, 0], ["Ni", "4i", 0.1192, 0, 0.6806], ["Ni", "4i", 0.226, 0, 0.3284], ["Ni", "4i", 0.3285, 0, 1.0003], ["Pt", "4i", 0.442, 0, 0.6679]], "relaxed_in": "r²SCAN", "starting_structure": "a calculated one from the Alexandria database"}, "ground_state": {"method": "r²SCAN", "program": "dft", "energy_above_hull_meV_per_atom": 66}, "notes_on_the_results": {"notes": ["By their coarse meshes of k-points, the list's energies can be several meV off.", "The polarisation is averaged over about 0.1 eV, and is negative since it favours the minority spin.", "This is the lowest state found from ten collinear starts. The list's distances and energies, per Cr or Ni atom, are from rougher runs with fewer k-points, on the structure relaxed from parallel spins. With the two compared states relaxed and with the full k-points, the best other state of short period (spins opposed in none of the pairs at 3.59 Å, none at 5.75 Å and all at 5.80 Å) lies 28 meV per Cr or Ni atom higher. An order that turns over less often, as with two layers up and two down, or unevenly, as with one spin in four, lies closer to parallel spins, at +15.9 meV per Cr or Ni atom in the rougher runs, but isn't counted as the best other state. At least one more order whose period is longer than the shortest in its direction lies closer too, and isn't counted either. The list leaves out further states, from +29 up."]}}